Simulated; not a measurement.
{"formula": "Mg5Rh6Sn", "space_group": "Cmmm", "property": "orbital make-up of the electronic states", "method": {"name": "r²SCAN, with Löwdin's projections of the states", "program": "our DFT code", "known_error": "In our tests on 61 crystals, our DFT code and VASP agreed within 0.05 eV on a centre and 1 point on a share nine times in ten, but another choice of orbitals often changes a share by 10 to 60% of itself, and typically moves a centre by 0.1 eV, or by 0.3 for an early metal's d and 0.7 for a metal's p."}, "notes": ["Our DFT code projects the states on free atoms' orbitals, made orthogonal by Löwdin's method, and our own script averages over energy, so counts and shares are approximate.", "A shell's centre is the mean energy of the middle 80% of its filled states, over all its element's atoms, and its marks are the means around their 10% and 90% points. Its count includes its share of the bonds, so a formally empty shell has one too.", "Energies are from the Fermi level, and states are counted down to −12 eV, or −17 for Sn 5s and Sn 5p. A shell may have gaps between its marks, so its centre is a mean and needn't be a level. Weight in a distant band can pull a mark far out, and the centre too.", "Densities of states are of both spins, and are converged to about 5%, except beside narrow peaks and in dips. Those at the Fermi level are averaged over about 0.1 eV, so beside a steep edge they take in its tail.", "The rest of the states lies in shells that aren't named, such as most elements' outer s, or in no orbital, as between the atoms. Most metals' empty p shells aren't projected on, so their neighbours' counts and shares take in part of that weight.", "These states are calculated without spin–orbit coupling, which would split Sn 5p."], "structure": {"cell": {"a": 4.401, "b": 13.174, "c": 6.207}, "sites": [["Mg", "2a", 0, 0, 0], ["Mg", "4i", 0, 0.3339, 0], ["Mg", "4j", 0, 0.33, 0.5], ["Rh", "4l", 0, 0.5, 0.2514], ["Rh", "8n", 0, 0.1659, 0.249], ["Sn", "2d", 0, 0, 0.5]], "relaxed_in": "r²SCAN", "starting_structure": "a calculated one from the Alexandria database"}, "values": {"filled_shells": {"Rh 4d": {"electrons_per_atom": 8.8, "centre_eV": -1.92, "lower_mark_eV": -3.6, "upper_mark_eV": -0.7}, "Sn 5s": {"electrons_per_atom": 1.3, "centre_eV": -8.24, "lower_mark_eV": -9.2, "upper_mark_eV": -3.4}, "Sn 5p": {"electrons_per_atom": 2.9, "centre_eV": -3.81, "lower_mark_eV": -5.5, "upper_mark_eV": -0.9}}, "states_at_the_fermi_level_per_eV_per_atom": 0.35, "mean_states_per_eV_per_atom_in_ranges_from_the_fermi_level": {"−1.5 to 0 eV": 1.33, "−0.3 to 0 eV": 0.42, "0 to 0.3 eV": 0.34, "0 to 1.5 eV": 0.25}, "shares_at_the_fermi_level_percent": {"Rh 4d": 65, "Sn 5p": 7, "Sn 5s": 1, "the rest": 28}, "states_at_the_fermi_level_per_eV_per_atom_of_its_element": {"Rh 4d": 0.45, "Sn 5s": 0.044, "Sn 5p": 0.28}}, "ground_state": {"method": "r²SCAN", "program": "our DFT code", "energy_above_hull_meV_per_atom": 0, "magnetic_order": "none"}, "notes_on_the_results": {"notes": ["Within 1.5 eV of the Fermi level the density of states, per eV and atom and averaged over about 0.1 eV, is highest (2.37) at −1.15 eV. It stays above half of that from −1.93 to −0.53 eV, which reaches beyond those 1.5 eV. Within 1.5 eV of the Fermi level it is lowest (0.14) at +0.80 eV."]}, "run_times": {"this_property": ["Our DFT code, r²SCAN single point with density of states (12 atoms, 486 k-points, 2,816-point k-mesh for the density of states): 40 s on 16 vCPUs (AMD EPYC)."]}}